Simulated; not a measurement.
{"formula": "Ba2In2O5", "space_group": "C2/c", "property": "quasiparticle band gap", "method": {"name": "G₀W₀ from r²SCAN, without phonons or spin–orbit coupling, but for the values that name the coupling", "program": "dft", "known_error": "In our tests on 25 oxides such as SnO₂, CaO and LaAlO₃, G₀W₀ from r²SCAN missed 12 measured band gaps by 0.4 eV on average, either way, and lay 0.3 above 13 edges of absorption."}, "notes": ["For the gap with spin–orbit coupling, each band edge is moved as the coupling moves it in r²SCAN.", "Excitons absorb light below this gap: by some tens of meV in a covalent semiconductor, by up to several tenths of an eV in an oxide, and by 1 to 4 eV where molecular ions or separate groups, such as NO₂⁻ or VO₄³⁻, hold them.", "The DFT code gives the quasiparticle levels, and our own scripts extrapolate them in plane waves and k-points and interpolate them onto a denser mesh of k-points."], "caution": "The crystal's structure or ground state is in some doubt; see the notes after the results.", "structure": {"cell": {"a": 10.415, "b": 5.986, "c": 10.404, "beta": 113.13}, "sites": [["Ba", "4c", 0.25, 0.25, 0], ["Ba", "4e", 0, 0.2306, 0.25], ["In", "8f", 0.1385, 0.2297, 0.6383], ["O", "4a", 0, 0, 0], ["O", "4d", 0.25, 0.25, 0.5], ["O", "4e", 0, 0.7479, 0.25], ["O", "8f", 0.2011, 0.445, 0.2052]], "relaxed_in": "r²SCAN", "starting_structure": "a calculated one from the Materials Project"}, "values": {"band_gap_eV": 2.42, "gap_type": "direct", "valence_top_at": "Γ", "conduction_bottom_at": "Γ", "least_direct_gap_eV": 2.42, "numerical_error_eV": 0.09, "quasiparticle_weight_at_valence_top": 0.76, "quasiparticle_weight_at_conduction_bottom": 0.82, "gap_between_the_same_states_in_r²SCAN_eV": 1.32, "gap_between_the_same_states_with_bare_exchange_eV": 8.9, "band_gap_with_spin_orbit_eV": 2.42, "least_direct_gap_with_spin_orbit_eV": 2.42}, "measured": ["Measured on Ba2In2O5 (Ima2): optical gap 2.94 eV (at an unstated temperature, by diffuse reflectance spectroscopy, on a polycrystal)."], "ground_state": {"method": "r²SCAN", "program": "dft", "energy_above_hull_meV_per_atom": 34, "band_gap_eV": 1.32, "magnetic_order": "none"}, "notes_on_the_results": {"notes": ["On 18 k-points, with the screening and the empty bands cut off at 100 eV, G₀W₀'s gap is an unconverged 1.89 eV. Extrapolating the mesh, from 9 and 18 points, changes that by +0.04 eV. Extrapolating the basis, by runs with harder PAW files and cutoffs of up to 260 eV on a coarser mesh, and by a remainder that is fitted to higher cutoffs in small cells, changes it by +0.49 eV. The numerical error is about ±0.09 eV, mostly from the basis.", "Spin–orbit coupling changes r²SCAN's gap by under 0.02 eV.", "The remaining notes are on the crystal's structure and ground state.", "Another structure of this formula, one from the Materials Project in space group Ima2, lies 33 meV per atom below the crystal."]}, "run_times": {"this_property": ["G₀W₀@r²SCAN quasiparticle energies with their ground state, 3 runs (18 atoms): from 33 s (4 k-points, 753 bands, 100 eV screening cutoff) to 48 s (4 k-points, 821 bands, 105 eV screening cutoff) on 4 vCPUs (Intel Xeon), summing to 1.9 min.", "G₀W₀@r²SCAN quasiparticle energies with their ground state, 2 runs (18 atoms): 51 s (4 k-points, 1,527 bands, 165 eV screening cutoff) and 55 s (18 k-points, 753 bands, 100 eV screening cutoff) on 16 vCPUs (Intel Xeon).", "G₀W₀@r²SCAN quasiparticle energies with their ground state (18 atoms, 4 k-points, 2,931 bands, 260 eV screening cutoff): 92 s on 60 vCPUs (Intel Xeon).", "r²SCAN single point with band energies (18 atoms, 32 k-points, bands at 8 k-points): 18 s on 4 vCPUs (Intel Xeon).", "r²SCAN+SOC single point with band energies (18 atoms, 32 k-points, with a search for the band edges over many further k-points): 22 s on 16 vCPUs (Intel Xeon).", "Together these used 2.3 vCPU-hours."]}}